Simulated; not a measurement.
{"formula": "CaPtV2O8", "space_group": "P-3m1", "property": "refractive index and optical absorption", "method": {"name": "r²SCAN by independent particles, moved to HSE06's gap, without excitons, local fields, phonons or spin–orbit coupling", "program": "dft", "known_error": "In our tests on 54 crystals with direct gaps over 1.2 eV, it missed the refractive index measured below the gap by 3% on average, while Abbe numbers were about a quarter too high, and absorption near the edge was often only half the measured."}, "notes": ["If p, d or f levels of Pt form a band edge, spin–orbit coupling mixes them, which can brighten a weak or forbidden transition, though not one that parity forbids.", "If this gap lies between the filled and the empty d levels of Pt, excitations within that shell can absorb light far below it.", "The onsets share the error of HSE06's gap. We have no test on such crystals, and in our tests on nine compounds of Pd, Pt or Ir without moments, none an oxide, fluoride or chloride, HSE06 missed the measured gap by 0.3 eV on average, either way.", "Coordinates of k are in the reciprocal axes of the conventional cell.", "The remaining notes are on the crystal's structure and ground state.", "In our tests on thirteen oxides of pentavalent V, the gap in r²SCAN was from 13% narrower than the measured one to 30% wider, and more often wider."], "structure": {"cell": {"a": 5.512, "c": 6.39}, "sites": [["Ca", "1a", 0, 0, 0], ["Pt", "1b", 0, 0, 0.5], ["V", "2d", "1/3", "2/3", 0.2293], ["O", "2d", "1/3", "2/3", 0.9758], ["O", "6i", 0.1576, 0.8424, 0.3009]], "relaxed_in": "r²SCAN", "starting_structure": "a calculated one from the Alexandria database"}, "values": {"refractive_index_at_long_wavelengths": 2.16, "electronic_permittivity": 4.68, "refractive_index_at_589_nm": 2.26, "refractive_index_at_589_nm_by_polarisation": {"across c": 2.27, "along c": 2.24}, "birefringence_at_long_wavelengths": 0.008, "birefringence_at_589_nm": 0.028, "abbe_number": 15, "onset_of_direct_absorption_at_1_per_μm_eV": 3.54, "onset_above_band_gap_eV": 0.15, "onset_of_direct_absorption_at_10_per_μm_eV": 3.55, "direct_absorption_at_589_nm_per_μm": 0, "efficiency_of_an_ideal_solar_cell_0.5_μm_thick_by_direct_absorption_percent": 1.0}, "ground_state": {"method": "r²SCAN", "program": "dft", "energy_above_hull_meV_per_atom": 82, "magnetic_order": "none"}, "notes_on_the_results": {"notes": ["Every transition is moved up by 1.24 eV, which makes the least direct gap 3.54 eV, as in HSE06. The band gap in HSE06 is 3.39 eV, and without phonons nothing is absorbed between the two.", "The transition across r²SCAN's least direct gap, at a point near k = (0.29, 0.13, 0.49), is weak: its Kane energy 2|p|²/m is 0.25 eV, as a mean over polarisations (0.38 across c and 0.00 along c). The first transition at that point whose mean Kane energy is 1 eV or more lies 1.76 eV higher. But absorption is strong just above that gap, so the transition across the least direct gap doesn't describe the edge.", "The polarisations' onsets lie close together: their spread, from where one reaches 1 per μm to where all do, is 0.05 eV.", "Up to 11 eV, the mean ε₂, smoothed by 0.1 eV, has 7 peaks, of which the lowest in energy and the most prominent are 2.3 at 3.7 eV, 7.7 at 5.0 eV, 6.4 at 6.1 eV and 7.8 at 7.7 eV."]}, "run_times": {"this_property": ["HSE06 single point with band energies (12 atoms, 4×4×4 k-mesh, bands at 4 k-points): 21 s on 16 vCPUs (AMD EPYC).", "r²SCAN single point with independent-particle optics (12 atoms, 5×5×5 k-mesh, 108 bands, k·p interpolation between the k-points): 53 s on 4 vCPUs (AMD EPYC).", "r²SCAN single point with independent-particle optics (12 atoms, 5×5×5 k-mesh, 1 k-point for the optics, 38 empty bands): 11 s on 4 vCPUs (AMD EPYC).", "Together these used 9.9 vCPU-minutes."]}}